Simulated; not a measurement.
{"formula": "BiSnBS4", "space_group": "P2_1", "property": "point defect", "of": {"defect": "B vacancy"}, "method": {"name": "r²SCAN+rVV10 supercell at one k-point, searched from several starting structures in PBEsol, corrected for its size, and set against HSE06's band edges", "program": "VASP 6.6.1, with our DFT code for the band edges and the permittivity, and pydefect 0.10.1 for the correction"}, "notes": ["Charges from +1 to −3 were calculated, in a supercell of 56 atoms whose images lie 11.2 Å apart. There, at one mean-value k-point, away from Γ, VASP relaxed 25 defect structures with PBEsol, and then, with r²SCAN+rVV10, the best at each charge that the defect held. A relaxation stops, often at its first step in the second functional, once it is predicted to gain under 4 meV more in the first or 8 meV in the second, and that gain is counted. One that runs out of steps may have up to 50 meV left. The size correction (after Kumagai and Oba) uses a static permittivity of 11 to 56 by axis.", "Only the nearest neighbours are listed, so longer bonds may be left out.", "The remaining notes are on the crystal's structure and ground state.", "Without spin–orbit coupling, the gap in r²SCAN+rVV10 of a compound of Pb, Bi or Po can be far wider than the real one, as it is in PbTe and Bi₂Te₃.", "With spin–orbit coupling a gap in r²SCAN+rVV10 is usually too narrow, so it needn't be nearer the real one than the gap without."], "caution": "Some of these results are doubtful; see the notes after them.", "values": {"host_band_gap_eV": 2.05, "stable_charges": [1, -1, -3], "transition_levels": [{"charges": "+1/-1", "above_valence_band_eV": 0.74, "below_conduction_band_eV": 1.31}, {"charges": "-1/-3", "above_valence_band_eV": 1.09, "below_conduction_band_eV": 0.96}], "formation_energy_with_fermi_level_at_valence_band_top_eV": {"+1": 0.94, "0": 2.21, "-1": 2.43, "-3": 4.62}, "formation_energy_with_fermi_level_in_mid_gap_eV": 1.41, "growth_for_these_energies": {"favours_the_defect": "most", "chemical_potentials_from_elements_at_0_K_eV": {"B": -0.48}, "in_equilibrium_with": ["solid Bi₂S₃ from the Materials Project", "solid SnB₄S₇ from Alexandria", "solid Sn₂S₃ from the Materials Project"]}, "opposite_growth": {"chemical_potentials_from_elements_at_0_K_eV": {"B": -0.4}, "in_equilibrium_with": ["solid Bi₂S₃ from the Materials Project", "solid SnS from the Materials Project", "solid BS from our own calculations"], "adds_to_formation_energy_eV": 0.09}}, "structure": {"cell": {"a": 5.979, "b": 6.267, "c": 9.124, "beta": 107.63}, "sites": [["Bi", "2a", 0.1919, 0, 0.355], ["Sn", "2a", 0.2301, 0.0724, 0.9426], ["B", "2a", 0.3468, 0.4963, 0.3032], ["S", "2a", 0.0651, 0.4929, 0.3398], ["S", "2a", 0.0967, 0.4801, 0.9218], ["S", "2a", 0.4931, 0.251, 0.2826], ["S", "2a", 0.5035, 0.7403, 0.2988]], "relaxed_in": "r²SCAN+rVV10", "starting_structure": "a guess, made by putting other elements into another crystal's structure, and relaxing or resizing it with learned potentials"}, "ground_state": {"method": "r²SCAN+rVV10", "program": "our DFT code", "energy_above_hull_meV_per_atom": 0, "magnetic_order": "none"}, "notes_on_the_results": {"notes": ["Aligned by the mean electrostatic potential, HSE06's valence-band top lies 0.22 eV below r²SCAN+rVV10's, and its conduction-band bottom 0.16 eV above r²SCAN+rVV10's, whose gap is 1.67 eV with the supercell's settings. These values leave out spin–orbit coupling, which narrows the ground state's gap by 0.18 eV. Unless it is said below, a deep level stays put while those edges move, so its depth changes by that edge's shift.", "The level (+1/−1) takes more than one electron at once (negative U), and there the charge 0 lies 0.53 eV higher. The level (−1/−3) takes more than one electron at once (negative U), and there the charge −2 lies 0.43 eV higher with its hole self-trapped (and its self-interaction taken out).", "At a charge of −3, one Sn atom nearby moves 1.0 Å towards the site, and then has 4 S at 2.57 to 3.09 Å. At a charge of −1, one S atom nearby moves 1.1 Å towards the site, and then has 1 S at 2.07 Å, while one other S atom moves 0.8 Å away from the site. At a charge of +1, one S atom nearby moves 1.4 Å, into the empty site, and then has 2 S at 2.03 to 2.09 Å.", "The following capture's numbers are only for information, and aren't settled, since one of its two states is never stable. At a charge of −2 the defect can capture an electron from the conduction-band bottom, which frees 1.39 eV. The atoms then move, by 14.5 amu^½ Å in mass-weighted distance, and give 1.09 eV to phonons, so the emission peaks at 0.29 eV. Of that relaxation, 0.36 eV is the correction for the cell's size, mostly for the ions' polarisation beyond it. The motion and its forces are only those within the cell. By the forces that set off that motion, the phonons' mean energy is 22 meV, and so the Huang–Rhys factor is 51. That makes the band 0.36 eV wide at half its height in the cold, and 0.58 eV at 300 K. The two states' parabolas cross 0.02 eV up, which is the classical barrier to capture without light. Any error in HSE06's gap passes into these energies. This capture is at the level (−2/−3), 0.66 eV above the valence-band top and 1.39 eV below the conduction-band bottom. That isn't among the levels above, since the state at a charge of −2 misses being stable by 0.43 eV where it comes nearest. In that state the hole traps itself. It is shared by two S, which close from 3.61 to 2.96 Å and hold 39% and 34% of its orbital.", "At a charge of +1 at least one starting structure didn't settle, or rearranged the whole cell, and is left out. At a charge of −1 or above, the vacancy's holes can bond the anions around it in many ways. So further starting structures brought those anions together, or moved one towards the empty site. The most promising new structures, if any, were also relaxed in r²SCAN+rVV10, and count where it finds them clearly lower. A still lower one isn't ruled out.", "With the Fermi level at the valence-band top, the formation energy is 3.95 eV at a charge of −2. By these runs that charge is never stable.", "With the Fermi level less than 0.52 eV below the conduction-band bottom its energy is below zero, so it would form until it had pushed the Fermi level back."], "on_the_method": {"known_error": "This sort of defect wasn't checked systematically, but donors' levels deeper than 0.1 eV were 0.4 eV from measured ones on average, and anion vacancies' 0.6 eV; formation energies were 0.5 eV off for Schottky and Frenkel pairs, nearly all in halides, and a like calculation of neutral oxygen vacancies was 0.8 eV off."}}, "run_times": {"this_property": ["Our DFT code, r²SCAN single point, 2 runs (14 atoms): 10 s (30 k-points) and 26 s (120 k-points) on 4 vCPUs (AMD EPYC).", "Our DFT code, r²SCAN single point with band energies (14 atoms, 30 k-points, bands at 100 k-points): 16 s on 16 vCPUs (AMD EPYC).", "Our DFT code, r²SCAN single point with band energies, 2 runs (14 atoms, 30 k-points): 22 s (bands at 35 k-points) and 26 s (bands at 40 k-points) on 4 vCPUs (AMD EPYC).", "Our DFT code, HSE06 single point with band energies (14 atoms, 30 k-points, bands at 5 k-points): 88 s on 16 vCPUs (AMD EPYC).", "Our DFT code, r²SCAN single point with band energies (14 atoms, 60 k-points, bands at 4 k-points): 20 s on 4 vCPUs (AMD EPYC).", "Our DFT code, r²SCAN DFPT Γ-point phonons, permittivity and Born charges with their ground state (14 atoms, 60 k-points, further k-points of its own for the field's response): 61 s on 16 vCPUs (AMD EPYC).", "Our DFT code, r²SCAN DFPT Γ-point phonons with their ground state (14 atoms, 200 k-points): 87 s on 16 vCPUs (AMD EPYC).", "pydefect, finite-size charge corrections, 35 runs: 2 to 5 s each on 4 vCPUs, summing to 85 s.", "Its runs, timed or not, include those on the perfect crystal, and any on an element, but not those behind its hull of competing phases."]}}